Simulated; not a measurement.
{"formula": "Nb7Te6", "space_group": "P-1", "property": "band gap", "method": {"name": "HSE06, without phonons or spin–orbit coupling", "program": "dft", "known_error": "In our tests HSE06 closed several narrow gaps, of up to 0.3 eV, and an optical one of 0.75 eV. A zero can also be false where the real crystal has a lower symmetry."}, "notes": ["The calculation keeps the crystal's symmetry, so it could miss a gap that needs orbitals or charges to order, or atoms to pair."], "structure": {"cell": {"a": 10.487, "b": 10.858, "c": 11.654, "alpha": 110.94, "beta": 90.28, "gamma": 90.09}, "sites": [["Nb", "2i", 0.0647, 0.3702, 0.1953], ["Nb", "2i", 0.0639, 0.3722, 0.8885], ["Nb", "2i", 0.0763, 0.3582, 0.534], ["Nb", "2i", 0.1361, 0.0666, 0.0919], ["Nb", "2i", 0.1419, 0.0679, 0.7923], ["Nb", "2i", 0.1612, 0.0959, 0.4418], ["Nb", "2i", 0.2482, 0.2533, 0.3062], ["Nb", "2i", 0.2479, 0.2537, 0.0074], ["Nb", "2i", 0.2473, 0.2449, 0.6868], ["Nb", "2i", 0.3377, 0.4042, 0.5545], ["Nb", "2i", 0.3525, 0.4245, 0.8939], ["Nb", "2i", 0.4209, 0.146, 0.4605], ["Nb", "2i", 0.4286, 0.1357, 0.8186], ["Nb", "2i", 0.4364, 0.1319, 0.1126], ["Te", "2i", 0.0211, 0.825, 0.3531], ["Te", "2i", 0.0387, 0.8118, 0.0217], ["Te", "2i", 0.0245, 0.8126, 0.694], ["Te", "2i", 0.1819, 0.5293, 0.7643], ["Te", "2i", 0.1845, 0.5315, 0.421], ["Te", "2i", 0.1946, 0.54, 0.1025], ["Te", "2i", 0.3126, 0.9482, 0.903], ["Te", "2i", 0.3173, 0.968, 0.5796], ["Te", "2i", 0.3159, 0.9697, 0.2314], ["Te", "2i", 0.4793, 0.6896, 0.3064], ["Te", "2i", 0.4811, 0.6715, 0.9662], ["Te", "2i", 0.4852, 0.6745, 0.6482]], "relaxed_in": "r²SCAN", "starting_structure": "a calculated one from the Materials Project"}, "values": {"band_gap_eV": 0.0, "band_gap_with_spin_orbit_eV": null}, "ground_state": {"method": "r²SCAN", "program": "dft", "energy_above_hull_meV_per_atom": 1, "band_gap_eV": 0.0, "band_gap_with_spin_orbit_eV": 0.0, "magnetic_order": "none"}, "notes_on_the_results": {"notes": ["HSE06 with spin–orbit coupling wasn't run, since it would probably need more memory than a run is given here."]}, "run_times": {"this_property": ["HSE06 single point with band energies (52 atoms, 4 k-points, bands at 3 k-points): 76 s on 32 vCPUs (AMD EPYC).", "HSE06 single point (52 atoms, 4 k-points): 56 s on 32 vCPUs (AMD EPYC).", "Together these used 70 vCPU-minutes."]}}